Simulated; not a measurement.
{"formula": "GaP", "space_group": "F-43m", "property": "sound speeds, the Debye temperature, and rough estimates of the thermal conductivity", "method": {"name": "Christoffel's equation for sound, starting from the crystal as relaxed in rVV10", "program": "VASP 6.6.1", "run_in": "rVV10", "by_quantity": ["Debye temperature, longitudinal speed of sound, transverse speed of sound: rVV10, from the elastic constants"], "in_general": "The elastic constants, from strained cells in the ground state's own method, give the speeds and the Debye temperature. Cahill's model gives the conductivity of a glass, and Slack's formula a rough one for the crystal, with no scattering calculated and the anharmonicity guessed from Poisson's ratio. In our test on 51 measured crystals, with r²SCAN's elastic constants, Slack's was typically off by a factor of 2.6, either way. The ground state's own program gives the stresses. Our own scripts fit the elastic constants to them, and apply the published formulas."}, "structure": {"cell": {"a": 5.528}, "sites": [["Ga", "4a", 0, 0, 0], ["P", "4c", 0.25, 0.25, 0.25]], "relaxed_in": "rVV10", "starting_structure": "a measured one from the Crystallography Open Database"}, "values": {"longitudinal_sound_speed_of_a_polycrystal_in_km/s": 5.98, "shear_sound_speed_of_a_polycrystal_in_km/s": 3.56, "Debye_mean_of_the_sound_speeds_in_km/s": 3.91, "highest_sound_speed_in_any_direction_in_km/s": 6.34, "lowest_sound_speed_in_any_direction_in_km/s": 2.99, "acoustic_impedance_of_a_polycrystal_in_MRayl": 23.7, "Debye_temperature_from_the_elastic_constants_in_K": 421, "least_lattice_thermal_conductivity_at_300_K_by_Cahill's_model_in_W/(m_K)": 0.85, "lattice_thermal_conductivity_at_300_K_by_Slack's_formula_in_W/(m_K)": 36.5}, "notes_on_the_results": {"notes": ["Sound, from the elastic constants by VASP's rVV10: in a polycrystal 5.98 km/s lengthwise and 3.56 in shear, from a bulk modulus of 74.8 GPa, a shear modulus of 50.0 GPa and a density of 3.96 g/cm³. Its acoustic impedance is 23.7 MRayl.", "The three waves' speeds in km/s are 5.55, 3.99 and 3.99 along a. Over all directions they range from 2.99 to 6.34.", "Debye temperature: 421 K, from a mean speed of 3.91 km/s, which is over the single crystal's directions and weights the slowest waves most.", "Cahill's model gives 0.85 W/(m K) at 300 K for the conductivity that its lattice would have as a glass, which is roughly the least that it could have.", "Slack's formula gives 36 W/(m K) at 300 K, for 2 atoms in the primitive cell and a Grüneisen parameter of 1.39, which is only guessed from Poisson's ratio, 0.23. No scattering of phonons was calculated."]}, "run_times": {"this_calculation": ["The learned potential PET-OMat, finite-difference Hessian to precondition DFT's relaxation, 2 runs (2 atoms): 9 to 10 s each on 4 vCPUs (AMD EPYC).", "VASP, rVV10 relaxation in a fixed cell for the elastic constants, 2 runs (2 atoms, 432 k-points, 2 steps): 22 to 25 s each on 16 vCPUs (Intel Xeon).", "Together these used 14 vCPU-minutes."]}}